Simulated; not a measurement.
{"formula": "KAsSe2", "space_group": "Cc", "property": "the band gap in LAK, TASK, mTASK or HLE17, semilocal stand-ins for a hybrid", "method": {"name": "a meta-GGA made for gaps, starting from the crystal as relaxed in r²SCAN+rVV10", "program": "VASP 6.6.1", "settings": {"functional": "TASK"}, "run_in": "TASK", "in_general": "Each meta-GGA is self-consistent on the ground state's structure and magnetic order, without spin–orbit coupling. Against measured gaps, our mean signed errors for s–p semiconductors and for insulators over 4.5 eV were: TASK +0.1 and −0.5 eV, mTASK +0.4 and +0.5, LAK −0.2 and −2.4, HLE17 −0.3 and −1.7, and r²SCAN −0.6 and −2.5. All were low for oxides with empty d shells, and TASK averaged −0.7 in oxides and fluorides. VASP gives the levels, and our own scripts find the band edges. Any check in GPAW calls Libxc through a wrapper of our own for LAK and HLE17, and makes some of its PAW files afresh.", "caveats": ["Where Na or a heavier alkali is a main cation, and any other metal is Bi or of groups 1 and 2, TASK can make a gap far too wide.", "It is sometimes given in P1, a subgroup of this structure's Cc."]}, "notes": ["Where Na or a heavier alkali is a main cation, and any other metal is Bi or of groups 1 and 2, TASK can make a gap far too wide. TASK gives CsK₂Sb 2.9 eV, for a measured 1.2 (as quoted by Aryal et al., 2025). In our 19 such crystals to which r²SCAN gives under 3.5 eV, TASK lay 1.1 eV over HSE06 on average, though HSE06 may itself be too low."], "structure": {"cell": {"a": 7.72, "b": 10.449, "c": 12.673, "beta": 108.74}, "sites": [["K", "4a", 0, 0.028, 0], ["K", "4a", 0.0606, 0.2808, 0.7653], ["As", "4a", 0.014, 0.4275, 0.4419], ["As", "4a", 0.0683, 0.3412, 0.173], ["Se", "4a", 0.3057, 0.4881, 0.2085], ["Se", "4a", 0.3557, 0.2259, 0.004], ["Se", "4a", 0.3409, 0.0529, 0.7416], ["Se", "4a", 0.3773, 0.1285, 0.4764]], "relaxed_in": "r²SCAN+rVV10", "starting_structure": "a calculated one from the Materials Project"}, "values": {"band_gap_in_TASK_in_eV": 2.4, "excess_of_the_least_direct_gap_over_the_band_gap_in_TASK_in_eV": 0.09}, "notes_on_the_results": {"notes": ["Band gap in TASK, by VASP, on the structure that r²SCAN+rVV10 gave: 2.40 eV, indirect, from a point near k = (0, 0.36, 0) to a point near k = (0.05, 1, −0.21). The least direct gap is 2.49 eV, at a point near k = (0.05, 1, −0.21). Here k is in the reciprocal axes of the conventional cell.", "Band gap in r²SCAN+rVV10 itself, by our DFT code in the ground state: 1.77 eV, indirect, from a point near k = (0, 0.35, 0) to a point near k = (0.05, 1, −0.21)."]}, "run_times": {"this_calculation": ["VASP, TASK ground state and band-edge search (16 atoms, 24 k-points): 7.2 min on 16 vCPUs (Intel Xeon)."]}}